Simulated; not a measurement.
{"formula": "Cs5I4Cl", "space_group": "Immm", "property": "Bader charges", "method": {"name": "r²SCAN+rVV10, with Bader's analysis of the density", "program": "our DFT code", "known_error": "In our tests on over 100 crystals, our DFT code's and VASP's mean charges of an element differed by 0.01 e in the median, and by about 0.3 e at most, in perchlorates, where our DFT code's match a calculation with all the electrons."}, "notes": ["A Bader charge is not an oxidation state: in a salt it's usually smaller, and in an alloy it also counts how the atoms share the space.", "Our own script averages the atoms' charges, and gives any maximum of the density on a bond between two like atoms of a non-metal or metalloid to those atoms.", "The values leave out spin–orbit coupling.", "The remaining notes are on the crystal's structure and ground state.", "The gap of a halide in r²SCAN+rVV10 is typically 25 to 35% too narrow, by our tests.", "With spin–orbit coupling a gap in r²SCAN+rVV10 is usually too narrow, so it needn't be nearer the real one than the gap without."], "values": {"mean_charges_e": {"Cs": 0.82, "I": -0.81, "Cl": -0.87}, "mean_basin_volumes_Å3": {"Cs": 42.0, "I": 63.1, "Cl": 43.5}}, "structure": {"cell": {"a": 5.295, "b": 7.551, "c": 26.643}, "sites": [["Cs", "2a", 0, 0, 0], ["Cs", "4i", 0, 0, 0.2043], ["Cs", "4i", 0, 0, 0.4133], ["I", "4j", 0.5, 0, 0.101], ["I", "4j", 0.5, 0, 0.3081], ["Cl", "2d", 0.5, 0, 0.5]], "relaxed_in": "r²SCAN+rVV10", "starting_structure": "a calculated one from the Alexandria database"}, "ground_state": {"method": "r²SCAN+rVV10", "program": "our DFT code", "energy_above_hull_meV_per_atom": 53, "magnetic_order": "none"}, "notes_on_the_results": {"notes": ["The basins leave out 5% of the cell, where the density is under 0.001 electrons per bohr³."]}, "run_times": {"this_property": ["Our DFT code, r²SCAN+rVV10 single point with Bader charges (10 atoms, 80 k-points): 45 s on 4 vCPUs (Intel Xeon)."]}}